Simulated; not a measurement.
{"formula": "Ti2VAl", "space_group": "Fm-3m", "property": "orbital make-up of the electronic states", "method": {"name": "r²SCAN, with Löwdin's projections of the states", "program": "our DFT code", "known_error": "In our tests on 61 crystals, our DFT code and VASP agreed within 0.05 eV on a centre and 1 point on a share nine times in ten, but another choice of orbitals often changes a share by 10 to 60% of itself, and typically moves a centre by 0.1 eV, or by 0.3 for an early metal's d and 0.7 for a metal's p."}, "notes": ["Our DFT code projects the states on free atoms' orbitals, made orthogonal by Löwdin's method, and our own script averages over energy, so counts and shares are approximate.", "A shell's centre is the mean energy of the middle 80% of its filled states, over all its element's atoms, and its marks are the means around their 10% and 90% points. Its count includes its share of the bonds, so a formally empty shell has one too.", "Energies are from the Fermi level, and states are counted down to −17 eV. A shell may have gaps between its marks, so its centre is a mean and needn't be a level. Weight in a distant band can pull a mark far out, and the centre too.", "Densities of states are of both spins, and are converged to about 5%, except beside narrow peaks and in dips. Those at the Fermi level are averaged over about 0.1 eV, so beside a steep edge they take in its tail.", "The rest of the states lies in shells that aren't named, such as most elements' outer s, or in no orbital, as between the atoms. Most metals' empty p shells aren't projected on, so their neighbours' counts and shares take in part of that weight.", "The remaining notes are on the crystal's structure and ground state.", "r²SCAN can give a metal moments that are too large, or that the real one lacks, and can choose the wrong order."], "caution": "The crystal's structure or ground state is in some doubt; see the notes after the results.", "values": {"filled_shells": {"Ti 3d": {"electrons_per_atom": 3.0, "centre_eV": -1.56, "lower_mark_eV": -3.5, "upper_mark_eV": -0.4}, "V 3d": {"electrons_per_atom": 3.8, "centre_eV": -1.75, "lower_mark_eV": -3.0, "upper_mark_eV": -0.7}, "Al 3p": {"electrons_per_atom": 2.7, "centre_eV": -2.6, "lower_mark_eV": -4.4, "upper_mark_eV": -1.0}}, "states_at_the_fermi_level_per_eV_per_atom": 0.54, "mean_states_per_eV_per_atom_in_ranges_from_the_fermi_level": {"−1.5 to 0 eV": 0.86, "−0.3 to 0 eV": 0.58, "0 to 0.3 eV": 0.63, "0 to 1.5 eV": 1.16}, "shares_at_the_fermi_level_percent": {"Ti 3d": 53, "V 3d": 30, "Al 3p": 4, "the rest": 13}, "states_at_the_fermi_level_per_eV_per_atom_of_its_element": {"Ti 3d": 0.57, "V 3d": 0.65, "Al 3p": 0.082}}, "structure": {"cell": {"a": 6.348}, "sites": [["Ti", "8c", 0.25, 0.25, 0.25], ["V", "4a", 0, 0, 0], ["Al", "4b", 0.5, 0.5, 0.5]], "relaxed_in": "r²SCAN", "starting_structure": "a calculated one from the Alexandria database"}, "ground_state": {"method": "r²SCAN", "program": "our DFT code", "energy_above_hull_meV_per_atom": 25, "magnetic_order": "ferromagnetic"}, "notes_on_the_results": {"notes": ["Within 1.5 eV of the Fermi level the density of states, per eV and atom and averaged over about 0.1 eV, is highest (1.60) at the lower end of that range. Within 1.5 eV of the Fermi level it is lowest (0.54) at −0.05 eV.", "The remaining notes are on the crystal's structure and ground state.", "Another structure of this formula, one built by analogy with a form of Ti₂NbAl, in space group Cmcm, lies 22 meV per atom below the crystal."]}, "run_times": {"this_property": ["Our DFT code, r²SCAN single point with density of states (4 atoms, 10×10×10 k-mesh, 18×18×18 k-mesh for the density of states, spin-polarised): 25 s on 4 vCPUs (AMD EPYC)."]}}